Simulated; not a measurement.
{"formula": "K3NaVBr6", "space_group": "R-3m", "property": "band gap", "method": {"name": "HSE06, without phonons or spin–orbit coupling", "program": "dft", "known_error": "In our tests on 44 magnetic insulators of 3d metals, HSE06 missed the measured gap, mostly an edge of absorption, by 0.7 eV on average, and was usually too wide."}, "notes": ["Whether the gap is direct is judged in the zone of the magnetic cell, which is twice as large as the crystal's primitive cell and folds its bands.", "Excitations within a partly filled d shell can absorb light far below this gap.", "The remaining notes are on the crystal's structure and ground state.", "r²SCAN+U+rVV10 can choose the wrong magnetic order, or give one to a crystal that really has none."], "values": {"band_gap_eV": 3.82, "gap_type": "indirect, but nearly direct", "least_direct_gap_eV": 3.85, "sizes_of_the_largest_moments_within_atomic_spheres_μB": {"V": 2.6}}, "structure": {"cell": {"a": 13.228, "c": 7.118}, "sites": [["K", "9d", 0.5, 0, 0.5], ["Na", "3b", 0, 0, 0.5], ["V", "3a", 0, 0, 0], ["Br", "18h", 0.0942, 0.9058, 0.2215]], "relaxed_in": "r²SCAN+U+rVV10 (U = 1 eV on V)", "starting_structure": "a calculated one, made by putting other elements into a structure from the Materials Project or the Crystallography Open Database and relaxing it with the learned potential PET-OMat"}, "ground_state": {"method": "r²SCAN+U+rVV10", "program": "dft", "energy_above_hull_meV_per_atom": 53, "band_gap_eV": 3.11, "magnetic_order": "antiferromagnetic"}, "notes_on_the_results": {"notes": ["The remaining notes are on the crystal's structure and ground state.", "The spins lie 7.1 Å or more apart and hardly couple, so they would be paramagnetic at all but the lowest temperatures."]}, "run_times": {"this_property": ["HSE06 single point with band energies (22 atoms, 12 k-points, bands at 6 k-points, spin-polarised): 95 s on 32 vCPUs (Intel Xeon)."]}}